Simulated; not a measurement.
{"formula": "K3Mg2PaSe6", "space_group": "C2/m", "property": "band gap", "method": {"name": "HSE06, without phonons or spin–orbit coupling, but for the values that name the coupling", "program": "dft", "known_error": "In our three tests on gaps that end in an empty f level, HSE06 without spin–orbit coupling lay 0 to 1.1 eV above the measured optical gap."}, "notes": ["HSE06's band edges were sought on its k-mesh, at points where the ground state's bands lie at or near their edges, and where its own levels pointed to a narrower gap. So a place that symmetry doesn't fix is usually taken from those bands, and is only rough.", "The change that spin–orbit coupling makes to the gap is from HSE06 made self-consistent with it.", "Coordinates of k are in the reciprocal axes of the conventional cell.", "The remaining notes are on the crystal's structure and ground state.", "Few compounds of Pa have been made, so a missing competing phase is likelier than usual."], "values": {"band_gap_eV": 2.87, "gap_type": "indirect", "valence_top_at": "near k = (0.66, 0, −0.08)", "conduction_bottom_at": "zone-boundary point k = (0, 1, 0.5)", "least_direct_gap_eV": 2.91, "least_direct_gap_at": "near k = (0.66, 0, −0.08)", "band_gap_with_spin_orbit_eV": 2.72, "gap_type_with_spin_orbit": "indirect, but nearly direct", "least_direct_gap_with_spin_orbit_eV": 2.73}, "structure": {"cell": {"a": 7.012, "b": 12.148, "c": 7.912, "beta": 107.15}, "sites": [["K", "2a", 0, 0, 0], ["K", "4g", 0, 0.3317, 0], ["Mg", "4h", 0, 0.1665, 0.5], ["Pa", "2d", 0, 0.5, 0.5], ["Se", "4i", 0.2341, 0, 0.7014], ["Se", "8j", 0.2336, 0.3334, 0.7008]], "relaxed_in": "r²SCAN+rVV10", "starting_structure": "a calculated one from the Alexandria database"}, "ground_state": {"method": "r²SCAN+rVV10", "program": "dft", "energy_above_hull_meV_per_atom": 0, "band_gap_eV": 1.89, "band_gap_with_spin_orbit_eV": 1.75, "magnetic_order": "none"}, "run_times": {"this_property": ["HSE06 single point with band energies, 2 runs (12 atoms): 54 s (18 k-points, bands at 2 k-points) and 3.1 min (30 k-points, bands at 5 k-points) on 16 vCPUs (Intel Xeon).", "HSE06+SOC single point with band energies (12 atoms, 18 k-points, bands at 2 k-points): 5.7 min on 32 vCPUs (Intel Xeon).", "Together these used 4.1 vCPU-hours."]}}